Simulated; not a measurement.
{"formula": "BaAgBi", "space_group": "P6_3/mmc", "property": "electron–phonon coupling and superconductivity", "method": {"name": "An attempt at harmonic phonons and their coupling to the electrons by linear response in r²SCAN, without spin–orbit coupling, and then at the isotropic Eliashberg equations, with an assumed μ* of 0.13, the conventional value (arXiv:cond-mat/9604124), which we take at the phonons' root mean square energy", "program": "dft"}, "notes": ["Spin–orbit coupling is left out, which may matter with Bi.", "The second relaxation and the linear response have no dispersion forces."], "caution": "Some of these results are doubtful; see the notes after them.", "values": {"electron_phonon_coupling_lambda": null, "superconducting_temperature_K": null}, "structure": {"cell": {"a": 4.956, "c": 9.218}, "sites": [["Ba", "2a", 0, 0, 0], ["Ag", "2c", "1/3", "2/3", 0.25], ["Bi", "2d", "1/3", "2/3", 0.75]], "relaxed_in": "r²SCAN+rVV10", "starting_structure": "a measured one from the Crystallography Open Database"}, "ground_state": {"method": "r²SCAN+rVV10", "program": "dft", "energy_above_hull_meV_per_atom": 0, "magnetic_order": "none"}, "notes_on_the_results": {"notes": ["No value is given. It is a semimetal or a poor metal, with a plasma energy of 0.2 eV in r²SCAN, whose few carriers depend too much on the functional and the mesh.", "The run's numbers follow all the same. They may be far off.", "The DFT code relaxed the crystal again in r²SCAN, where its volume is 2.5% larger. Linear response gave its harmonic phonons and their coupling to the electrons, on a mesh that stands for a supercell 15 Å wide. The electrons' smearing of 0.4 eV, with which the phonons were calculated, can hide a weak charge-density wave. For the sums over the Fermi surface, the phonons and their coupling were interpolated onto a much denser mesh.", "Coupling: λ = 0.00, with 0.00 states per eV per atom at r²SCAN's Fermi level. The phonons that couple have a logarithmic mean of 10.3 meV and a root mean square of 13.0 meV, so λ⟨ω²⟩ = 0 meV². That product goes inversely as the mass of the atoms that move, so it weighs light atoms most, and compares the strength of scattering only between crystals of like masses. The highest phonon is 16.2 meV.", "Phonons under 15.0 meV give half of λ. By wavevector, under 1% of the zone gives half. The three lowest of the 18 branches give 7%. By the atoms that move, Ba gives 0.00, Ag gives 0.00 and Bi gives 0.00.", "Transition: the isotropic Eliashberg equations give none down to 0.1 K with an assumed repulsion of μ* = 0.13, or even 0.10.", "The coupling makes the electrons 1 + λ = 1.00 times as heavy, and with that their heat capacity over the temperature is γ = 0.01 mJ/(mol K²) per formula unit. The bands alone give a plasma energy of E = 0.2 eV and a Fermi speed of v = 0.45 × 10⁶ m/s, in the mean over directions. With no isotropic transition, no gap, penetration depth or coherence length is given.", "With an eighth of the points on the mesh for the Fermi surface, λ comes out within 1%. The density of states on the mesh for the Fermi surface is 28% above the converged one, so λ is probably about as much too high. The figure that is given for the states at the Fermi level is the converged one, and not the mesh's. The phonons' own mesh wasn't refined. At q = (0.5, 0, 0) and q = (0.5, 0, 0.5) in the reciprocal axes of the cell that is given, where a distortion would double the primitive cell, the phonons are merely interpolated, so an instability there could be missed.", "The remaining notes are on the crystal's structure and ground state.", "The ground state's bands, in r²SCAN+rVV10, touch or overlap only slightly, and that functional can close a real gap."], "on_the_method": {"known_error": "In our tests on 39 superconductors it gave 0.3 to 5.5 times the measured transition temperature, and typically 1.3 times, on 20 its λ was typically 1.5 times the value inferred from experiment, and a few metals that hardly superconduct, or don't, got transitions of up to 12 K. Those runs had passed the checks that this one failed."}}, "run_times": {"this_property": ["r²SCAN single point, 2 runs (6 atoms): 5 s (75 k-points) and 14 s (600 k-points) on 4 vCPUs (Intel Xeon).", "r²SCAN relaxation (6 atoms, 256 k-points, 4 steps): 13 s on 4 vCPUs (Intel Xeon).", "r²SCAN DFPT electron–phonon coupling with its ground state, Boltzmann resistivity and Eliashberg equations (6 atoms, 144 k-points, 18-point q-mesh, 3,888-point fine k- and q-mesh): 37 min on 60 vCPUs (Intel Xeon).", "Together these used 37 vCPU-hours."]}}